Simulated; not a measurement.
{"series": "Capture at the levels of N_O–v_In in bixbyite In₂O₃", "what_changes": "the charge", "about": "These values are gathered from the members' own records, and the series may have further members that aren't given here. A pair of members is compared in the methods that have both. The methods disagree on it if two put it in opposite orders, each by more than any stated margin, and it's otherwise too close to tell if one is within that margin. Signs are counted likewise. A percentage is null where the mean size is within the margin. Agreement between methods doesn't show that they're right.", "quantities": [{"quantity": "the level above the valence band, in eV", "methods_and_checks": ["DFT, in supercells of 120 to 224 sites, with the screened hybrid HSE06, r²SCAN with 1/ε∞ of exact exchange (DD-r²SCAN), the middle-range hybrid HISS and plain r²SCAN. Each has its own band edges and its own curves, along the line between the two charges' minima. A small v is a vacancy. HSE06's levels passed their lab check, missing 55 measured ones, mostly in Si, Ge and GaN, by 0.13 eV on average (10% of the gap), while HISS's and r²SCAN's failed it. HSE06's differences within a host missed by 0.14 eV, nearly their own mean size, its only three in oxides were about 0.4 eV too shallow, and no gate oxide or silicon nitride was checked."], "members": [{"member": "(+3/+2)", "note": "It lies on site 2 of In's 2 kinds (6 O at a mean 2.19 Å in the crystal). +3 is never the stable charge. Its own record has further notes. In N_O–v_In(+3), N has left its site. In N_O–v_In(+2), N has left its site. It's outside the gap in r²SCAN.", "HSE06": 0.26, "DD-r²SCAN": 0.84, "HISS": 0.8, "r²SCAN": -0.33}, {"member": "(+2/+1)", "note": "It lies on site 2 of In's 2 kinds (6 O at a mean 2.19 Å in the crystal). +1 is never the stable charge. Its own record has further notes. In N_O–v_In(+2), N has left its site. In N_O–v_In(+1), N has left its site.", "HSE06": 2.4, "DD-r²SCAN": 2.7, "HISS": 2.83, "r²SCAN": 1.53}], "agreement": {"margin": 0.03, "all methods": {"on_each_pair's_order": {"disagree": 0}}, "DD-r²SCAN against HSE06": {"on_each_member's_sign": {"disagree": 0}, "on_each_pair's_order": {"disagree": 0}, "mean_difference": 0.44, "mean_absolute_difference_as_percent_of_the_mean_size": 33.1, "mean_absolute_difference_in_changes_between_members_as_percent_of_their_mean_size": 13.1}, "HISS against HSE06": {"on_each_member's_sign": {"disagree": 0}, "on_each_pair's_order": {"disagree": 0}, "mean_difference": 0.485, "mean_absolute_difference_as_percent_of_the_mean_size": 36.5, "mean_absolute_difference_in_changes_between_members_as_percent_of_their_mean_size": 5.1}, "r²SCAN against HSE06": {"on_each_pair's_order": {"disagree": 0}, "mean_difference": -0.73, "mean_absolute_difference_as_percent_of_the_mean_size": 54.9, "mean_absolute_difference_in_changes_between_members_as_percent_of_their_mean_size": 13.1}}}, {"quantity": "the mean of the two charges' relaxation energies, in eV", "methods_and_checks": ["DFT, in supercells of 120 to 224 sites, with the screened hybrid HSE06, r²SCAN with 1/ε∞ of exact exchange (DD-r²SCAN), the middle-range hybrid HISS and plain r²SCAN. Each has its own band edges and its own curves, along the line between the two charges' minima. A small v is a vacancy. These missed their lab check: 20 in HSE06, mostly in GaN, were too large by 0.17 eV on average (53% of their mean), as an offset and not a factor, though changes within a host were good to 28%."], "members": [{"member": "(+3/+2)", "note": "It lies on site 2 of In's 2 kinds (6 O at a mean 2.19 Å in the crystal). +3 is never the stable charge. Its own record has further notes. In N_O–v_In(+3), N has left its site. In N_O–v_In(+2), N has left its site. HSE06's and r²SCAN's rest on an extended curve.", "DD-r²SCAN": 1.1, "HISS": 1.21, "r²SCAN": 0.57}, {"member": "(+2/+1)", "note": "It lies on site 2 of In's 2 kinds (6 O at a mean 2.19 Å in the crystal). +1 is never the stable charge. Its own record has further notes. In N_O–v_In(+2), N has left its site. In N_O–v_In(+1), N has left its site. HSE06's, DD-r²SCAN's, HISS's and r²SCAN's rest on an extended curve.", "HSE06": 1.5, "DD-r²SCAN": 1.62, "HISS": 1.67}]}, {"quantity": "the classical barrier to capturing an electron, in eV, where the level is in the gap and the curves give one under 2.5", "methods_and_checks": ["DFT, in supercells of 120 to 224 sites, with the screened hybrid HSE06, r²SCAN with 1/ε∞ of exact exchange (DD-r²SCAN), the middle-range hybrid HISS and plain r²SCAN. Each has its own band edges and its own curves, along the line between the two charges' minima. A small v is a vacancy. These missed their lab check: half of 16 in HSE06 were 0.12 to 2.3 eV where the measured activation energy is under 0.09, so a high one doesn't show that the real capture is slow."], "members": [{"member": "(+3/+2)", "note": "It lies on site 2 of In's 2 kinds (6 O at a mean 2.19 Å in the crystal). +3 is never the stable charge. Its own record has further notes. In N_O–v_In(+3), N has left its site. In N_O–v_In(+2), N has left its site."}, {"member": "(+2/+1)", "note": "It lies on site 2 of In's 2 kinds (6 O at a mean 2.19 Å in the crystal). +1 is never the stable charge. Its own record has further notes. In N_O–v_In(+2), N has left its site. In N_O–v_In(+1), N has left its site. HSE06's, DD-r²SCAN's and r²SCAN's rest on an extended curve."}]}, {"quantity": "the classical barrier to capturing a hole, in eV, where the level is in the gap and the curves give one under 2.5", "methods_and_checks": ["DFT, in supercells of 120 to 224 sites, with the screened hybrid HSE06, r²SCAN with 1/ε∞ of exact exchange (DD-r²SCAN), the middle-range hybrid HISS and plain r²SCAN. Each has its own band edges and its own curves, along the line between the two charges' minima. A small v is a vacancy. These missed their lab check: half of 16 in HSE06 were 0.12 to 2.3 eV where the measured activation energy is under 0.09, so a high one doesn't show that the real capture is slow."], "members": [{"member": "(+3/+2)", "note": "It lies on site 2 of In's 2 kinds (6 O at a mean 2.19 Å in the crystal). +3 is never the stable charge. Its own record has further notes. In N_O–v_In(+3), N has left its site. In N_O–v_In(+2), N has left its site.", "DD-r²SCAN": 0.01, "HISS": 0.03}, {"member": "(+2/+1)", "note": "It lies on site 2 of In's 2 kinds (6 O at a mean 2.19 Å in the crystal). +1 is never the stable charge. Its own record has further notes. In N_O–v_In(+2), N has left its site. In N_O–v_In(+1), N has left its site.", "r²SCAN": 0.01}]}]}